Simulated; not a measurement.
{"formula": "U3Si", "space_group": "I4/mcm", "property": "relaxed structure and ground state", "method": {"name": "OFR2", "program": "VASP 6.6.1", "in_general": "The crystal is relaxed with density functional theory in VASP, a plane-wave PAW code, using OFR2, a meta-GGA functional that takes the density's Laplacian in place of the orbitals' kinetic energy, with spin. DFT starts from a learned potential's guess (PET-MAD or PET-OMat) where that lies near the starting structure, and from the starting structure too where the guess goes far. A few collinear magnetic orders are tried wherever a moment survives, and the relaxation keeps the starting symmetry unless such an order lowers it. All this is at 0 K, for perfectly ordered crystals, without zero-point energy, spin–orbit coupling, a Hubbard U or long-range dispersion forces. VASP gives the energies, forces and stresses, and our own optimiser moves the atoms and the cell, with the stress corrected for the finite cutoff. In our tests 14 of 17 magnets with up to four atoms gave a result, for 4 to 38 core-hours each, and most larger ones hadn't after three hours on 16 CPUs. Its stress missed its energy's slope by enough to move the volumes of elemental H, Mn and Fe by 4 to 5%, and its forces on Zr were noisy by up to 0.08 eV/Å. Two elements that it doesn't take here converged in it to energies that seem too low by over 0.1 eV per atom, and a compound could do the same.", "caveats": ["Spin–orbit coupling, which is left out, splits the 5f bands of uranium, and DFT can miss strong correlation in them, so the real states at the Fermi level may be quite different.", "In our tests this functional took one or more elements, which it isn't run on, to energies that seem too low by over 0.1 eV per atom. A compound could do the same."]}, "notes": ["Uranium has no stable isotope, so this crystal is radioactive."], "structure": {"cell": {"a": 5.928, "c": 8.465}, "sites": [["U", "4b", 0, 0.5, 0.25], ["U", "8h", 0.2199, 0.7199, 0], ["Si", "4a", 0, 0, 0.25]], "relaxed_in": "OFR2", "starting_structure": "a measured one from the Crystallography Open Database", "before_relaxation": {"space_group": "I4/mcm", "cell": {"a": 6.033, "c": 8.69}, "sites": [["U", "4b", 0, 0.5, 0.25], ["U", "8h", 0.226, 0.726, 0], ["Si", "4a", 0, 0, 0.25]]}}, "values": {"volume_Å3_per_atom": 18.59, "density_g_per_cm3": 16.57, "formation_energy_eV_per_atom": -0.221, "band_gap_eV": 0.0, "magnetic_order": "none"}, "measured": ["Measured at an unlisted temperature: a = 6.033 Å and c = 8.690 Å (Kimmel and Nadiv, Acta Crystallographica B 31, 1351, 1975; COD 2106537). The relaxed volume is 6.0% smaller. In the measured cell, the relaxed fractional coordinates put every atom within 0.06 Å of its measured place."], "notes_on_the_results": {"notes": ["Relaxed U₃Si: space group I4/mcm, 8 atoms in the primitive cell, 18.59 Å³ per atom, 16.57 g/cm³", "Neighbours: U1 has 8 U (4 at 2.81 and 4 at 3.16 Å) and 4 Si at 2.96 Å [cuboctahedron]. U2 has 8 U (2 at 2.81, 4 at 2.99 and 2 at 3.16 Å) and 4 Si at 2.99 Å [cuboctahedron]. Si has 12 U (4 at 2.96 and 8 at 2.99 Å) [cuboctahedron].", "Formation energy: −0.221 eV per atom, from α-U (space group Cmcm) and Si (space group Fd-3m).", "Magnetism: no moments. No lower state came from starting with parallel spins.", "Band gap (OFR2): none, so it is a metal. The density of states at the Fermi level, averaged over about 0.1 eV, is 1.97 per eV per atom. Spin–orbit coupling, which is left out, splits the 5f bands of uranium, and DFT can miss strong correlation in them, so the real states at the Fermi level may be quite different."]}, "run_times": {"this_calculation": ["VASP, OFR2 single point, 4 runs (8 atoms): from 2.5 min (3×3×3 k-mesh, spin-polarised, light settings) to 5.4 min (7×7×7 k-mesh) on 4 vCPUs, summing to 14 min.", "The learned potential PET-OMat, finite-difference Hessian to precondition DFT's relaxation, 2 runs (8 atoms): 10 to 13 s each on 4 vCPUs (AMD EPYC).", "VASP, OFR2 relaxation, 2 runs (8 atoms): 3.0 min (7×7×7 k-mesh, 3 steps) and 5.7 min (5×5×5 k-mesh, 5 steps) on 16 vCPUs.", "VASP, OFR2 single point with band energies (8 atoms, 7×7×7 k-mesh, bands at 94 k-points): 2.5 min on 16 vCPUs (Intel Xeon).", "Together these used 3.9 vCPU-hours."]}}